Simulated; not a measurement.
{"material": "amorphous Ge₇Te₅₅Se₃₈", "family": "infrared chalcogenide glasses", "design": {"base": "Te", "second": "Se", "second_percent": 38, "third": "Ge", "third_percent": 7, "fourth": null, "fourth_percent": 0}, "nominal_atomic_percent": {"Ge": 7.0, "Se": 38.0, "Te": 55.0}, "method": "One cell of this glass. A learned potential (a NEP) made a melt of about 100 atoms at 1400 K. The DFT code then cooled it on r²SCAN+rVV10's own forces, from 1200 to 300 K at 14 K/ps under 0.3 GPa, at Γ, with large-core PAW datasets, a cutoff of 300 eV, a smearing of 0.15 eV, steps of 10 fs and a loose convergence of the electrons. It then relaxed the atoms and the volume at 0 K, with its usual datasets. One cell's values scatter about the glass's. The load was chosen to bring six trial glasses near their measured densities when a learned potential cooled them. So fast a quench leaves more disorder than a real glass has, and the composition may really crystallise or unmix. The DFT code calculated the cells in r²SCAN+rVV10 at Γ, without spin. A cell counts as relaxed if no force is over 0.15 eV/Å. A learned potential proposes how the ions follow a strain or a field, and directions in which it slides are pinned. That can leave one cell's modulus a fifth too high. The moduli are Voigt's averages, an upper bound. Neighbours are counted within 0.4 Å of the sum of their covalent radii but not across four-membered rings, and their means are over the atoms. The mean bond length averages each kind of bond's median. The formation energy is from the elements' crystals, in the same build and at the same cutoff but on their own k-meshes, with no correction. The electrons' responses are plain r²SCAN's. ε∞ and the Born charges are by perturbation theory, on a shifted 2×2×2 mesh. The spectrum is the DFT code's, of independent electrons on a 2×2×2 mesh, with the empty bands raised by HSE06's shift. Tauc's line is fitted where α is 100,000 to 400,000 per cm. The index is at 1550 nm, from that spectrum alone. The index leaves out the defects' absorption, below the Tauc gap or under 0.25 eV in r²SCAN. From that cut up to the foot of the range of Tauc's fit, or to 0.2 eV above the cut if that is higher, ε₂ is capped by a curve of Tauc's form, (1 − cut/E)², which is scaled to meet the spectrum there, so that ε₂ falls to zero with no step. That shape is a choice. The cut, and the share of ε₂ that the cap keeps, are the whole glass's. A nearly gapless cell's index can be a fifth from the others'. The gap between a cell's HSE06 levels is left out where its gap at Γ in r²SCAN+rVV10 is under 0.25 eV, as such a cell may have a lower state with spin.", "check_against_measurements": "None of these values has been checked against measurements.", "atoms_in_the_cell": {"Ge": 7, "Se": 38, "Te": 55}, "density_g_per_cm3": 5.023, "youngs_modulus_gpa": null, "mean_coordination": 2.16, "mean_bond_length_angstrom": 2.583, "formation_energy_ev_per_atom": 0.047, "refractive_index": 3.347, "tauc_gap_ev": 0.982, "bulk_modulus_gpa": null, "shear_modulus_gpa": null, "hse06_gap_between_levels_at_gamma_ev": null, "failures": ["It gave no response to a field. Its gap in r²SCAN is under 0.25 eV, at Γ or on a 2×2×2 mesh, which is too narrow for a response to a field."], "structure_relaxed_by_dft": {"cubic_cell_side_angstrom": 15.155, "positions_angstrom": {"Ge": [[2.318, 13.161, 1.92], [11.182, 7.268, 10.864], [0.118, 9.371, 5.49], [7.698, 0.503, 5.04], [5.345, 3.785, 14.454], [5.377, 3.835, 5.557], [3.034, 11.31, 6.3]], "Se": [[9.517, 8.815, 10.13], [10.033, 0.95, 4.664], [13.977, 3.349, 1.573], [12.485, 6.322, 9.015], [0.979, 11.537, 5.112], [0.843, 8.108, 7.404], [0.013, 13.523, 1.551], [6.826, 5.276, 4.254], [6.043, 9.154, 4.647], [9.611, 10.098, 2.39], [13.945, 3.215, 10.921], [0.154, 1.537, 7.61], [9.059, 12.542, 10.76], [3.672, 1.703, 10.027], [6.592, 1.885, 14.921], [3.776, 2.49, 4.495], [2.929, 10.871, 2.189], [6.508, 14.946, 3.109], [4.363, 4.819, 1.331], [7.507, 14.007, 6.769], [3.535, 5.928, 11.656], [7.901, 6.197, 7.441], [10.165, 5.627, 12.207], [3.681, 14.073, 0.184], [1.054, 8.179, 3.633], [2.683, 11.562, 8.66], [3.896, 13.238, 11.563], [6.235, 3.853, 9.945], [6.161, 10.291, 9.223], [13.507, 12.217, 13.018], [12.889, 9.624, 5.441], [2.575, 14.314, 3.992], [1.761, 5.507, 10.203], [6.178, 9.166, 12.605], [8.246, 1.454, 12.042], [6.87, 5.444, 13.76], [7.024, 2.334, 6.426], [2.504, 0.94, 0.3]], "Te": [[12.506, 11.121, 10.934], [4.3, 9.517, 10.789], [11.827, 14.899, 12.526], [11.923, 3.885, 9.196], [1.978, 9.716, 13.51], [5.473, 2.001, 2.323], [12.586, 12.052, 4.547], [1.356, 13.389, 12.408], [12.658, 8.547, 12.588], [14.933, 2.349, 5.158], [4.769, 0.381, 11.971], [0.175, 11.588, 9.489], [4.161, 8.954, 6.37], [3.261, 3.626, 12.866], [1.0, 0.741, 13.21], [1.507, 7.258, 14.631], [14.113, 7.767, 0.597], [13.229, 15.137, 10.151], [11.337, 14.073, 8.293], [14.575, 8.923, 9.394], [10.635, 2.276, 12.362], [15.116, 4.934, 6.039], [10.999, 9.515, 8.106], [14.342, 6.508, 3.113], [13.184, 1.395, 15.118], [4.125, 4.862, 7.591], [13.384, 13.89, 6.397], [12.074, 6.003, 13.99], [11.124, 4.82, 3.108], [11.402, 6.266, 5.438], [5.587, 7.604, 14.493], [14.577, 10.959, 1.347], [4.519, 13.156, 5.133], [10.433, 8.245, 0.695], [8.543, 13.03, 14.855], [4.102, 10.545, 15.089], [7.638, 6.023, 9.944], [9.121, 6.054, 1.732], [2.559, 5.875, 5.537], [9.023, 10.056, 6.271], [9.29, 11.188, 12.894], [10.491, 1.383, 0.557], [12.238, 11.539, 0.052], [4.107, 0.318, 7.945], [9.57, 12.709, 5.783], [2.215, 3.797, 2.299], [10.483, 14.667, 2.63], [6.615, 12.684, 10.049], [14.834, 5.349, 11.87], [1.523, 14.538, 7.786], [5.447, 7.133, 3.202], [9.794, 4.553, 6.829], [0.696, 3.944, 15.032], [7.811, 1.87, 9.574], [7.521, 11.187, 1.428]]}}, "notes_on_the_results": {"why_null": "Values of hse06_gap_between_levels_at_gamma_ev that aren't known to be sound are left out. Values of youngs_modulus_gpa, bulk_modulus_gpa and shear_modulus_gpa that aren't known to be sound are left out."}, "run_times": ["melt and quench on a learned NEP in LAMMPS, and an anneal on PET-MAD-S 1.6, of which only 4 hot melts are used here, 6 runs (100 atoms): 1,054 to 1,641 s each on 4 vCPUs (AMD EPYC).", "r²SCAN+rVV10 dynamics in the DFT code, for one of a quench's four stages, 16 runs (100 atoms): 168 to 298 s each on one H100.", "r²SCAN+rVV10 relaxation, 4 runs (100 atoms): 189 to 317 s each on 8 vCPUs (Intel Xeon).", "r²SCAN optical spectrum and HSE06 levels in the DFT code, 4 runs (100 atoms): 117 to 197 s each on 16 vCPUs (AMD EPYC, Intel Xeon).", "r²SCAN+rVV10 elastic constants in the DFT code, with the ions' moves proposed by the learned potential PET-MAD-S 1.6, 4 runs (100 atoms): 226 to 433 s each on 16 vCPUs (AMD EPYC).", "r²SCAN response to a field in the DFT code, 3 runs (100 atoms): 29 to 37 s each on one H100.", "r²SCAN+rVV10 force constants in the DFT code, along moves proposed by the learned potential PET-MAD-S 1.6, 2 runs (100 atoms): 145 to 253 s each on 16 vCPUs (AMD EPYC).", "r²SCAN+rVV10 force constants in the DFT code, with no result: 165 s on 16 vCPUs (AMD EPYC)."]}